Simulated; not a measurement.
{"formula": "Mg6RhAg5", "space_group": "Immm", "property": "orbital make-up of the electronic states", "method": {"name": "r²SCAN, with Löwdin's projections of the states", "program": "our DFT code", "known_error": "In our tests on 61 crystals, our DFT code and VASP agreed within 0.05 eV on a centre and 1 point on a share nine times in ten, but another choice of orbitals often changes a share by 10 to 60% of itself, and typically moves a centre by 0.1 eV, or by 0.3 for an early metal's d and 0.7 for a metal's p."}, "notes": ["Our DFT code projects the states on free atoms' orbitals, made orthogonal by Löwdin's method, and our own script averages over energy, so counts and shares are approximate.", "A shell's centre is the mean energy of the middle 80% of its filled states, over all its element's atoms, and its marks are the means around their 10% and 90% points. Its count includes its share of the bonds, so a formally empty shell has one too.", "Energies are from the Fermi level, and states are counted down to −12 eV. A shell may have gaps between its marks, so its centre is a mean and needn't be a level. Weight in a distant band can pull a mark far out, and the centre too.", "Densities of states are of both spins, and are converged to about 5%, except beside narrow peaks and in dips. Those at the Fermi level are averaged over about 0.1 eV, so beside a steep edge they take in its tail."], "caution": "Some of these results are doubtful; see the notes after them.", "structure": {"cell": {"a": 4.607, "b": 6.551, "c": 13.852}, "sites": [["Mg", "4g", 0, 0.2339, 0], ["Mg", "8l", 0, 0.2578, 0.3401], ["Rh", "2b", 0, 0.5, 0.5], ["Ag", "2c", 0.5, 0.5, 0], ["Ag", "4i", 0, 0, 0.1711], ["Ag", "4j", 0.5, 0, 0.3314]], "relaxed_in": "r²SCAN", "starting_structure": "a calculated one from the Alexandria database"}, "values": {"filled_shells": {"Rh 4d": {"electrons_per_atom": 9.0, "centre_eV": -1.96, "lower_mark_eV": -3.1, "upper_mark_eV": -1.0}, "Ag 4d": {"electrons_per_atom": 9.9, "centre_eV": -5.39, "lower_mark_eV": -6.0, "upper_mark_eV": -4.6}}, "states_at_the_fermi_level_per_eV_per_atom": 0.31, "mean_states_per_eV_per_atom_in_ranges_from_the_fermi_level": {"−1.5 to 0 eV": 0.36, "−0.3 to 0 eV": 0.33, "0 to 0.3 eV": 0.32, "0 to 1.5 eV": 0.27}, "shares_at_the_fermi_level_percent": {"Rh 4d": 15, "Ag 4d": 4, "the rest": 82}, "states_at_the_fermi_level_per_eV_per_atom_of_its_element": {"Rh 4d": 0.54, "Ag 4d": 0.029}}, "ground_state": {"method": "r²SCAN", "program": "our DFT code", "energy_above_hull_meV_per_atom": 10, "magnetic_order": "none"}, "notes_on_the_results": {"notes": ["Within 1.5 eV of the Fermi level the density of states, per eV and atom and averaged over about 0.1 eV, is highest (0.44) at the lower end of that range. Within 1.5 eV of the Fermi level it is lowest (0.22) at +1.35 eV.", "The rest of the states lies in shells that aren't named, such as most elements' outer s, or in no orbital, as between the atoms. At the Fermi level it is so large that the named shells are a poor description. Most metals' empty p shells aren't projected on, so their neighbours' counts and shares take in part of that weight.", "The remaining notes are on the crystal's structure and ground state.", "The crystal's relaxation began in space group C2/m with 12 atoms in the primitive cell, and ended within 0.03 Å of the higher symmetry of space group Immm."]}, "run_times": {"this_property": ["Our DFT code, r²SCAN single point with density of states (12 atoms, 8×8×8 k-mesh, 15×15×15 k-mesh for the density of states): 50 s on 16 vCPUs (AMD EPYC)."]}}